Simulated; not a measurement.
{"title": "The residual resistivity of TiSi2 (C54) with Hf on sites of Ti, 6.2 for each 100 of all its sites, which is 19% of its Ti sites", "composition, at.%": {"Ti": 27.1, "Si": 66.7, "Hf": 6.2}, "the perfect crystal": "TiSi2 (C54), Fddd (70)", "series": ["The residual resistivity of TiSi2 (C54) with Hf on sites of Ti", "The residual resistivity of TiSi2 (C54) with defects, about 6 for each 100 of all the crystal's sites", "The residual resistivity of silicides with Hf on sites of the other element, about 6 for each 100 of all the crystal's sites"], "method": "The Kubo–Greenwood formula, summed by our own script on the levels and velocities of plane-wave PAW DFT in VASP 6.6.1, in r²SCAN, PBEsol and LDA, all on structures that PBEsol relaxed at 400 eV on 2×2×2 k-points. Each method has one self-consistent run on each cell, on 8 other inequivalent k-points, at 400 eV, with a Gaussian smearing of 0.1 eV and the PBE PAW datasets Si, Ti_pv and Hf_pv. The runs have no spin, and no moments were tried. A periodic cell conducts perfectly by itself, so each one's conductivity, as a mean over directions, was summed with an added scattering rate η of 0.1 to 0.5 eV (a Lorentzian's half width), and fitted to 1/(ρ + aη) + cη. The result is the cells' mean ρ, and the extrapolation is our own. The atoms are at rest, so it leaves out phonons, as well as grain boundaries, surfaces, spin–orbit coupling and localisation beyond the cell.", "structures found by": "Three supercells of different shapes each had 70 Ti and 140 Si sites. In each, 13 random Ti atoms were replaced by Hf. Each cell was shaken and relaxed on the learned potential PET-MAD, and PBEsol then relaxed its atoms and its cell. The disorder is frozen in, and wasn't annealed. We didn't calculate whether the crystal would hold so much, or would hold it in this form, so a real film may instead have other defects, clusters or a second phase.", "our tests": "We compared about 680 of our results with about 3 defects for each 100 sites, in PBEsol, with the dilute limit by another method and program, which they needn't match exactly. In hosts with ample carriers, about 530 defects with no spin gave a median of 0.99 times that limit, with four fifths between 0.78 and 1.22 times, and all between 0.3 and 2.5. Another 70 weak scatterers, whose limit is under 5 µΩ·cm, gave 0.8 to 2.3 times, and 34 that were run with spin 0.2 to 1.9. In semimetals and other hosts with few carriers, 46 gave 0.1 to 3.3 times. That leaves out the cases that we call unresolved and ten whose guests lay in another place, and no larger amount was compared. The functionals share these errors, so their spread is no bound on them.", "lab check": "This method narrowly passed its lab check on crystals. r²SCAN (or PBEsol, for three with moments) was off by a factor of 1.32 on average, where our limit for passing is 1.35, against the measured residual resistivities of 21 crystals with 2 to 26% of vacancies or solutes. It gave 0.6 to 1.3 times the measured value, but 3.5 times for one nitride whose perfect crystal is unstable. It put in the right order all ten pairs that differ only in amount, and whose measured values differ by over 20%. None had interstitials or exchanged atoms, and none was of NiAl, TiN, Ru, Mo, Rh or Ir.", "doubts": ["Some of these results are doubtful; see the notes after them."], "the methods' range, as % of their mean": 3, "each element's rough share of the states at the Fermi level within the atoms' spheres, in r²SCAN, %": {"Ti": 71, "Si": 19, "Hf": 10}, "the first cell": {"vectors, Å": [[-4.806, -12.364, 4.286], [4.812, 4.128, 12.885], [-12.028, 8.251, 4.296]], "atoms, Å": [["Si", -15.63, -3.4, 10.73], ["Si", -3.65, -8.97, 6.39], ["Si", -14.43, -2.81, 12.88], ["Si", -2.36, -5.43, 8.57], ["Si", -3.56, -3.38, 6.39], ["Si", -3.58, -0.75, 6.45], ["Si", -2.36, -2.75, 8.58], ["Si", -2.42, 2.79, 8.63], ["Si", -1.17, 0.71, 6.44], ["Si", -1.19, 3.41, 6.39], ["Si", 0.02, 1.3, 8.58], ["Si", -4.86, -5.42, 12.9], ["Si", -3.61, -7.48, 10.73], ["Si", -3.61, -4.88, 10.74], ["Si", -2.4, -6.9, 12.9], ["Si", -2.4, -1.28, 12.89], ["Si", -1.16, -3.38, 10.69], ["Si", -1.18, -0.7, 10.74], ["Si", 0.01, -2.72, 12.88], ["Si", -0.03, 2.81, 12.85], ["Si", 1.23, 0.72, 10.72], ["Si", 1.25, 3.39, 10.79], ["Si", 2.45, 1.34, 12.84], ["Si", -2.43, -5.46, 17.17], ["Si", -1.22, -7.51, 15.08], ["Si", -1.19, -4.86, 15.07], ["Si", -4.8, -11.03, 4.29], ["Si", -4.82, -5.47, 4.28], ["Si", 1.17, -3.4, 15.07], ["Si", 1.2, -0.76, 15.02], ["Si", -2.44, -6.88, 4.29], ["Si", -2.36, -1.33, 4.33], ["Si", -1.15, -3.43, 2.13], ["Si", -1.15, -0.7, 2.14], ["Si", -12.02, 5.49, 8.58], ["Si", -4.84, -9.61, 8.56], ["Si", -6.02, 0.72, 6.38], ["Si", -6.04, 3.44, 6.43], ["Si", -4.79, 1.35, 8.64], ["Si", -9.63, -5.46, 12.89], ["Si", -3.61, 4.89, 6.43], ["Si", -8.39, -4.84, 10.79], ["Si", -2.45, 5.49, 8.6], ["Si", -7.22, -1.33, 12.9], ["Si", -6.03, -3.38, 10.78], ["Si", -5.98, -0.73, 10.8], ["Si", -4.84, -2.73, 12.9], ["Si", -4.84, 2.81, 12.83], ["Si", -3.6, 0.72, 10.74], ["Si", -3.61, 3.42, 10.74], ["Si", -2.37, 1.35, 12.83], ["Si", -2.42, 6.91, 12.89], ["Si", -1.24, 4.88, 10.79], ["Si", -6.03, -4.81, 15.04], ["Si", -0.01, 5.48, 12.89], ["Si", -4.82, -1.34, 17.17], ["Si", -3.65, -3.38, 15.09], ["Si", -3.63, -0.75, 15.02], ["Si", -2.42, -2.77, 17.18], ["Si", -7.18, -1.32, 4.33], ["Si", -1.2, 0.69, 15.02], ["Si", -1.2, 3.46, 15.03], ["Si", -4.84, -2.8, 4.33], ["Si", -4.85, 2.79, 4.23], ["Si", -3.61, 0.77, 2.14], ["Si", -8.42, -8.94, 6.42], ["Si", -2.37, 1.32, 4.23], ["Si", -7.23, -5.51, 8.58], ["Si", -6.04, -7.53, 6.44], ["Si", -6.05, -4.86, 6.39], ["Si", -4.86, -6.94, 8.58], ["Si", -4.76, -1.31, 8.6], ["Si", -8.42, 4.85, 6.43], ["Si", -13.23, -4.82, 10.73], ["Si", -7.18, 5.46, 8.53], ["Si", -11.99, -1.36, 12.89], ["Si", -10.85, -3.37, 10.79], ["Si", -10.8, -0.71, 10.78], ["Si", -9.61, -2.77, 12.9], ["Si", -9.61, 2.78, 12.86], ["Si", -8.44, 0.74, 10.78], ["Si", -8.42, 3.38, 10.71], ["Si", -7.22, 1.36, 12.89], ["Si", -7.17, 6.92, 12.92], ["Si", -5.97, 4.83, 10.72], ["Si", -5.98, 7.56, 10.75], ["Si", -4.81, 5.48, 12.88], ["Si", -9.58, -1.36, 17.18], ["Si", -8.42, -3.39, 15.05], ["Si", -8.42, -0.7, 15.03], ["Si", -7.21, -2.77, 17.18], ["Si", -7.17, 2.77, 17.17], ["Si", -6.05, 0.71, 15.03], ["Si", -6.05, 3.44, 15.01], ["Si", -4.85, 1.33, 17.21], ["Si", -9.6, 2.78, 4.29], ["Si", -3.61, 4.9, 15.02], ["Si", -3.61, 7.54, 15.03], ["Si", -7.22, 1.35, 4.27], ["Si", -12.07, -5.49, 8.58], ["Si", -10.84, -7.53, 6.44], ["Si", -10.86, -4.87, 6.4], ["Si", -9.64, -6.94, 8.58], ["Si", -9.62, -1.33, 8.6], ["Si", -8.4, -3.39, 6.41], ["Si", -8.45, -0.73, 6.4], ["Si", -7.22, -2.79, 8.6], ["Si", -7.21, 2.83, 8.58], ["Si", -13.23, 0.8, 10.73], ["Si", -1.2, -4.82, 6.41], ["Si", -11.99, 1.36, 12.87], ["Si", 0.02, -1.35, 8.59], ["Si", -10.85, 4.84, 10.71], ["Si", -10.85, 7.55, 10.74], ["Si", -9.65, 5.45, 12.91], ["Si", 2.41, 2.73, 8.6], ["Si", -8.42, 9.0, 10.75], ["Si", -13.22, -0.75, 15.03], ["Si", -7.2, 9.55, 12.89], ["Si", 0.0, -5.44, 12.88], ["Si", -10.79, 0.75, 15.0], ["Si", -10.84, 3.4, 14.97], ["Si", -9.57, 1.32, 17.17], ["Si", -9.59, 6.96, 17.18], ["Si", -8.37, 4.88, 14.97], ["Si", -8.4, 7.54, 15.03], ["Si", -7.17, 5.49, 17.17], ["Si", -7.21, 11.02, 17.18], ["Si", -6.0, 8.96, 15.03], ["Si", -10.78, -0.74, 19.38], ["Si", -9.62, 5.47, 4.29], ["Si", -14.48, -1.35, 8.58], ["Si", -8.42, 0.7, 19.33], ["Si", -13.24, -0.78, 6.43], ["Si", -12.08, -2.8, 8.6], ["Si", -12.02, 2.84, 8.56], ["Si", -10.78, 0.74, 6.38], ["Si", -10.8, 3.41, 6.44], ["Si", -9.61, 1.4, 8.58], ["Si", -9.65, 6.92, 8.54], ["Ti", -1.19, -6.18, 10.73], ["Ti", -1.18, 2.07, 10.72], ["Ti", -2.38, 0.01, 8.59], ["Ti", -3.62, -6.17, 15.03], ["Ti", -1.22, -2.06, 15.03], ["Ti", 0.02, 0.02, 12.87], ["Ti", -6.02, -10.3, 6.41], ["Ti", 2.41, 4.13, 12.91], ["Ti", -3.62, -6.18, 6.44], ["Ti", -4.84, -8.24, 4.3], ["Ti", -1.18, -2.06, 6.44], ["Ti", -2.4, -4.12, 4.26], ["Ti", 1.2, 2.06, 6.43], ["Ti", 0.01, 0.0, 4.29], ["Ti", -3.61, 6.2, 10.75], ["Ti", -4.81, 4.13, 8.57], ["Ti", -6.03, -2.05, 15.04], ["Ti", -7.23, -4.1, 12.91], ["Ti", -4.81, 0.03, 12.9], ["Ti", -1.21, 6.2, 15.01], ["Ti", -2.42, 4.13, 12.9], ["Ti", -8.44, -6.18, 6.44], ["Ti", -4.83, -4.12, 17.19], ["Ti", -6.0, -2.06, 6.47], ["Ti", -7.23, -4.12, 4.27], ["Ti", -4.79, 0.0, 4.29], ["Ti", -6.02, -6.18, 10.74], ["Ti", -7.24, -8.26, 8.57], ["Ti", -3.59, -2.06, 10.75], ["Ti", -10.81, -2.05, 15.04], ["Ti", -12.03, -4.13, 12.9], ["Ti", -8.42, 2.08, 15.02], ["Ti", -9.61, 0.0, 12.89], ["Ti", -5.99, 6.2, 15.04], ["Ti", -7.21, 4.13, 12.85], ["Ti", -8.41, -2.07, 19.32], ["Ti", -4.8, 8.25, 12.89], ["Ti", -10.84, -2.07, 6.46], ["Ti", -7.22, 0.0, 17.17], ["Ti", -8.4, 2.08, 6.43], ["Ti", -4.8, 4.13, 17.14], ["Ti", -6.01, 6.21, 6.43], ["Ti", -7.23, 4.12, 4.29], ["Ti", -8.42, -2.05, 10.75], ["Ti", -6.02, 2.06, 10.73], ["Ti", 1.22, -2.05, 10.75], ["Ti", -12.02, 4.13, 12.85], ["Ti", -8.39, 10.31, 15.03], ["Ti", -9.6, 8.23, 12.88], ["Ti", -10.82, 2.05, 19.31], ["Ti", -13.22, 2.05, 6.44], ["Ti", -10.82, 6.18, 6.43], ["Ti", -7.19, 8.25, 17.17], ["Ti", -13.24, -2.04, 10.74], ["Ti", -14.43, -4.12, 8.6], ["Ti", -10.83, 2.08, 10.72], ["Ti", -9.62, 4.15, 8.58], ["Hf", -2.41, -8.25, 8.57], ["Hf", -0.01, 4.12, 8.61], ["Hf", -2.41, -4.09, 12.89], ["Hf", -3.59, -2.06, 2.14], ["Hf", -3.61, 2.07, 15.03], ["Hf", -3.61, 2.07, 6.42], ["Hf", -4.81, -4.12, 8.57], ["Hf", -9.64, -4.13, 8.59], ["Hf", -7.2, 0.01, 8.59], ["Hf", -12.01, 0.0, 17.2], ["Hf", -9.61, 4.15, 17.16], ["Hf", -12.02, 0.02, 8.58], ["Hf", -8.41, 6.19, 10.73]]}, "notes_on_the_results": {"doubts": ["In r²SCAN, PBEsol and LDA the cells differ so much that the value is over 15% unsure.", "In r²SCAN, PBEsol and LDA a higher range of η moves the value by over 20%.", "The perfect crystal should give zero, but gives 1.1 µΩ·cm in r²SCAN, 1.4 µΩ·cm in PBEsol and 1.4 µΩ·cm in LDA, as the fit can take low transitions between a crystal's own bands for scattering. So the method may not resolve this value, which could be much too high."]}, "run_times": ["relaxations with the learned potential PET-MAD, and not DFT, 4 runs (210 atoms): 28 to 33 s each on 4 vCPUs (AMD EPYC, Intel Xeon).", "PBEsol relaxation, in VASP, 4 runs (210 atoms): 601 to 1,835 s each on 32 vCPUs (AMD EPYC, Intel Xeon).", "r²SCAN single point with optical matrix elements, in VASP, 6 runs (210 atoms): 1,820 to 6,076 s each on 32 vCPUs (AMD EPYC, Intel Xeon).", "PBEsol single point with optical matrix elements, in VASP, 6 runs (210 atoms): 1,251 to 4,881 s each on 32 vCPUs (AMD EPYC).", "LDA single point with optical matrix elements, in VASP, 6 runs (210 atoms): 875 to 3,168 s each on 32 vCPUs (AMD EPYC, Intel Xeon)."]}